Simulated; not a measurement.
{"formula": "Ti2P", "space_group": "P-62m", "property": "surface energy and work function", "of": {"face": "(1 1 -2 0)", "terminations": ["2 Ti, with Ti at 0.33 Å beneath it as cut", "Ti, with 3 P at 0.61 Å beneath it as cut"]}, "method": {"name": "r²SCAN on a slab", "program": "dft", "known_error": "In our r²SCAN tests, work functions were 0.2 eV too low on average and up to 0.7 (37 faces of 16 crystals), and five elements' mean surface energies within 21% of measurement; compounds' are untested."}, "notes": ["The surface stress is rough: in our test on one face of a metal, it went from 0.8 to 1.9 N/m with the mesh and the thickness.", "The cut breaks 34.9 Ti–Ti (2.90 to 3.46 Å) and 27.5 Ti–P (2.42 to 2.69 Å) bonds per nm², for the two new faces together.", "The slab's two sides differ, so its energy and stress are their means, and any pair of numbers is in the order of the terminations.", "The slab is bare and stoichiometric. A learned potential (PET-OMat) chose its cut and starting positions, from which r²SCAN relaxed it, with its middle held. A reconstruction may have been missed, and no other thickness was tried.", "The remaining notes are on the crystal's structure and ground state.", "A real form can lie above another if it is made at high pressure or temperature. DFT can also misrank two forms, as r²SCAN puts rutile above anatase, and hcp Co above bcc."], "caution": "The crystal's structure or ground state is in some doubt; see the notes after the results.", "values": {"mean_surface_energy_J_per_m2": 2.16, "work_function_eV": [4.15, 3.9], "mean_tensile_surface_stress_averaged_over_directions_N_per_m": 1.9, "outer_atoms_move_out_from_slab_middle_A": [{"Ti": -0.24}, {"Ti": -0.25}]}, "structure": {"cell": {"a": 6.6, "c": 3.505}, "sites": [["Ti", "3f", 0.4079, 0, 0], ["Ti", "3g", 0.7462, 0, 0.5], ["P", "1a", 0, 0, 0], ["P", "2d", "1/3", "2/3", 0.5]], "relaxed_in": "r²SCAN", "starting_structure": "a calculated one from the Materials Project", "slab": {"atoms": 36, "thickness_A": 13.2, "surface_cell": {"a": 3.51, "b": 11.43, "gamma": 90.0}}}, "ground_state": {"method": "r²SCAN", "program": "dft", "energy_above_hull_meV_per_atom": 13, "magnetic_order": "none"}, "notes_on_the_results": {"notes": ["Another cut of this face gives 2.14 J/m², as the mean of its two sides.", "The remaining notes are on the crystal's structure and ground state.", "The crystal lies 13 meV per atom above another structure of this formula, one from OQMD in space group Pnma."]}, "run_times": {"this_property": ["The learned potential PET-OMat, first guess at the structure, which DFT may not use (9 atoms): 19 s on 4 vCPUs (Intel Xeon).", "The learned potential PET-OMat, screening and relaxations of candidate slabs, 4 runs (at most 112 atoms): from 25 s (1 face) to 3.4 min (10 faces) on 16 vCPUs (AMD EPYC), summing to 6.8 min.", "r²SCAN relaxation in a fixed cell, 4 runs (cell with vacuum): from 31 s (27 atoms, 36 k-points, 6 steps) to 78 s (27 atoms, 66 k-points, 6 steps) on 16 vCPUs (AMD EPYC), summing to 3.7 min.", "r²SCAN single point, 4 runs (cell with vacuum): from 25 s (27 atoms, 81 k-points) to 66 s (27 atoms, 144 k-points) on 16 vCPUs (AMD EPYC), summing to 3.1 min.", "r²SCAN single point, 3 runs (9 atoms): from 37 s (1,539 k-points) to 2.1 min (1,728 k-points) on 4 vCPUs (AMD EPYC), summing to 3.6 min.", "Together these used 3.9 vCPU-hours.", "These runs were for 4 cuts of its faces together."]}}